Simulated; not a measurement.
{"material": "Hf0.5Zr0.5O2 with Ca on 6.25% of the cation sites and compensating vacancies on 3.12% of the O sites, stress-free", "wanted": "its permittivity, stiffness and piezoelectric constants", "series": ["Hf0.5Zr0.5O2 with 2 X on cation sites and 2 anion vacancies, in a cell of 32 formula units, stress-free: the element X changes", "Hf0.5Zr0.5O2 with n Ca on cation sites and n anion vacancies, in a cell of 32 formula units, stress-free: the number n changes", "Fluorite oxides with 2 Ca on cation sites and 2 anion vacancies, in a cell of 32 formula units, stress-free: the host changes"], "method": "Plane-wave PAW DFT in our DFT code, at 0 K, in a neutral periodic cell of 32 formula units, Hf15Zr15Ca2O62, with a smooth cutoff centred at 570 eV (510 in HSE06). Structures were searched with the learned potential PET-MAD, and relaxed on the forces of r²SCAN+rVV10. The cations are in one fixed quasi-random arrangement. Vacancies and guest anions are on the lowest sites that a search of each stress-free phase found. The search for the tetragonal phase leans against forms in which Hf and Zr lose their eighth bond, so such a form can lie lower. The cell's edges are relaxed and its angles held, but for the monoclinic one. Values in r²SCAN, PBEsol, LDA and HSE06 are each relaxed again in that functional, on its own lattice. Gaps are between the last filled and the first empty level on four k-points that include Γ, after a search for lower electronic states. Optical permittivities and Born charges are by perturbation theory, on k-points that our DFT code refines. The ions' harmonic response, the stiffness and the Berry phases are by finite differences on the k-point (¼, ¼, ¼), and in HSE06 on those four points.", "definitions": "Permittivities are relative and at fixed strain, stiffnesses are at fixed field, and piezoelectric constants are the proper ones. All are those of one domain, with no part from moving walls, hopping defects or a change of phase. Axes 1, 2 and 3 are x, y and z, which lie along or near each cell's a, b and c. In the polar phase a is the long axis, and c points along the polarisation as counted from the fluorite structure. The tetragonal phase has a cell like the fluorite's, and its fourfold axis is that of its largest shift, which is usually a. d33f is along c, with the plane across it clamped. A mean is a third of the trace. The effective polar frequency is that at which one vibration with all the Born charges' strength would give the ions' part of the permittivity. The shifts are means along axis 3, for a field or a strain along it, and linearity is tested only there. Coordinations are Hoppe's effective ones.", "known_errors": ["Mean errors of r²SCAN+rVV10 against measurements at room temperature, with marks that were set beforehand: monoclinic and polar fluorites' static permittivity, 17% on 4 values (mark 25%); bulk yttria-stabilised zirconia's static permittivity, 21% on 4 values (mark 20%) and 44% on 1 change with doping, which misses; doped tetragonal and cubic films' static permittivity, 41% on 6 values (mark 25%), which misses; yttria-stabilised zirconia's optical permittivity, 9% on 1 value (mark 10%).", "For HfO2 and its alloys alone, the sizes were off by these amounts: static permittivity −31 to +145% (8 values).", "For ZrO2 and its alloys alone, the sizes were off by these amounts: static permittivity −11 to +27% (6 values); optical permittivity +9% (1 value).", "Laboratories differ by up to about half on these permittivities. Stiffnesses, piezoelectric constants, strained films and uncompensated vacancies weren't checked against measurements.", "Against denser k-meshes, in one or two doped cells, the semilocal permittivities, stiffnesses and e33 moved by 0.2% at most, and the shears' e by under 2%, but the one k-point splits tetragonal HfO2's two equal principal values by up to 6%.", "In 16 polar cells VASP, along our DFT code's patterns of shifts, differed on average by 2.9% in the ions' part of ε33, 3.7% in e33 and 0.6% in C33.", "In 3 doped hafnias, the standard deviation between two or three quasi-random arrangements was 0 to 2% in the monoclinic phase's mean static permittivity, 1 to 5% in the polar one's, 18 to 39% in the tetragonal one's and 7 to 43% in e33.", "In 5 doped zirconias, the standard deviation between two or three quasi-random arrangements was 0 to 1% in the monoclinic phase's mean static permittivity, 1 to 10% in the polar one's, 2 to 7% in the tetragonal one's and 3 to 32% in e33."], "doubts": ["Some of these results are doubtful; see the notes after them."], "phases": {"polar orthorhombic (Pca2₁)": {"mean_static_permittivity": {"r²SCAN+rVV10": 22.8, "r²SCAN": 23.4, "PBEsol": 24.1, "LDA": 22.9, "HSE06": 22.6}, "static_permittivity_11_22_33": {"r²SCAN+rVV10": [19.9, 23.3, 25.2], "r²SCAN": [20.5, 24.1, 25.8], "PBEsol": [21.1, 25.0, 26.1], "LDA": [20.0, 23.6, 25.2], "HSE06": [19.8, 23.1, 24.9]}, "mean_optical_permittivity": {"r²SCAN+rVV10": 4.76, "r²SCAN": 4.73, "PBEsol": 5.17, "LDA": 5.18, "HSE06": 4.42}, "e33_C_per_m2": {"r²SCAN+rVV10": -1.2, "r²SCAN": -1.02, "PBEsol": -1.1, "LDA": -1.3, "HSE06": -0.95}, "e31_C_per_m2": {"r²SCAN+rVV10": -0.9, "r²SCAN": -1.16, "PBEsol": -0.89, "LDA": -0.44, "HSE06": -1.25}, "e32_C_per_m2": {"r²SCAN+rVV10": -1.57, "r²SCAN": -1.53, "PBEsol": -1.47, "LDA": -1.47, "HSE06": -1.45}, "e15_C_per_m2": {"r²SCAN+rVV10": -0.14, "r²SCAN": -0.2, "PBEsol": -0.15, "LDA": -0.04, "HSE06": -0.23}, "e24_C_per_m2": {"r²SCAN+rVV10": 0.6, "r²SCAN": 0.59, "PBEsol": 0.63, "LDA": 0.68, "HSE06": 0.51}, "d33_pm_per_V": {"r²SCAN+rVV10": -1.9, "r²SCAN": -1.2, "PBEsol": -1.7, "LDA": -2.7, "HSE06": -1.0}, "d31_pm_per_V": {"r²SCAN+rVV10": -0.5, "r²SCAN": -1.8, "PBEsol": -0.7, "LDA": 1.3, "HSE06": -2.3}, "d32_pm_per_V": {"r²SCAN+rVV10": -3.4, "r²SCAN": -3.1, "PBEsol": -3.3, "LDA": -3.5, "HSE06": -2.7}, "d15_pm_per_V": {"r²SCAN+rVV10": -1.8, "r²SCAN": -2.8, "PBEsol": -2.1, "LDA": -0.5, "HSE06": -3.2}, "d24_pm_per_V": {"r²SCAN+rVV10": 7.1, "r²SCAN": 7.1, "PBEsol": 8.1, "LDA": 8.3, "HSE06": 6.0}, "d33f_pm_per_V": {"r²SCAN+rVV10": -3.22, "r²SCAN": -2.72, "PBEsol": -3.07, "LDA": -3.43, "HSE06": -2.48}, "C11_C22_C33_GPa": {"r²SCAN+rVV10": [359, 371, 375], "r²SCAN": [341, 370, 376], "PBEsol": [344, 357, 361], "LDA": [373, 376, 378], "HSE06": [337, 379, 385]}, "C23_C13_C12_GPa": {"r²SCAN+rVV10": [127, 118, 147], "r²SCAN": [126, 109, 137], "PBEsol": [125, 116, 142], "LDA": [134, 134, 162], "HSE06": [127, 105, 133]}, "C44_C55_C66_GPa": {"r²SCAN+rVV10": [84, 77, 108], "r²SCAN": [83, 72, 104], "PBEsol": [78, 72, 102], "LDA": [82, 79, 110], "HSE06": [85, 71, 104]}, "Hill_bulk_and_shear_moduli_GPa": {"r²SCAN+rVV10": [210, 100], "r²SCAN": [203, 97], "PBEsol": [203, 94], "LDA": [221, 99], "HSE06": [203, 99]}, "gap_eV": {"r²SCAN+rVV10": 3.96, "r²SCAN": 4.03, "PBEsol": 3.55, "LDA": 3.52, "HSE06": 5.15}, "lattice_constants_A": {"r²SCAN+rVV10": [5.257, 5.045, 5.103], "r²SCAN": [5.272, 5.056, 5.118], "PBEsol": [5.249, 5.039, 5.097], "LDA": [5.201, 5.002, 5.055], "HSE06": [5.264, 5.052, 5.112]}, "what_explains_them_in_r²SCAN+rVV10": {"volume_per_cation_site_A3": 33.84, "density_g_per_cm3": 7.849, "by_element": {"Ca": {"coordination": 5.9, "bond_A": 2.309, "bader_charge_e": 1.58, "mean_born_charge_e": 2.54, "shift_against_O_pm_per_MV_per_cm": 0.98, "shift_against_O_pm_per_percent_of_strain": -1.72}, "Hf": {"coordination": 6.6, "bond_A": 2.125, "bader_charge_e": 2.72, "mean_born_charge_e": 5.18, "shift_against_O_pm_per_MV_per_cm": 0.84, "shift_against_O_pm_per_percent_of_strain": -0.93}, "Zr": {"coordination": 6.5, "bond_A": 2.139, "bader_charge_e": 2.68, "mean_born_charge_e": 5.27, "shift_against_O_pm_per_MV_per_cm": 0.93, "shift_against_O_pm_per_percent_of_strain": -0.93}, "O": {"coordination": 3.4, "bond_A": 2.136, "bader_charge_e": -1.36, "mean_born_charge_e": -2.61}}, "largest_shear_stress_that_the_held_shape_leaves_GPa": 0.4, "anions'_mean_polar_shift_A": 0.264, "vacancies'_and_guest_anions'_sites": [{"what": "anion vacancy", "bonded_sites": ["Ca", "Hf", "Zr"], "nearest_dopant_A": 2.0, "nearest_vacancy_A": 6.9}, {"what": "anion vacancy", "bonded_sites": ["Ca", "Hf", "Zr"], "nearest_dopant_A": 2.0, "nearest_vacancy_A": 6.9}], "effective_polar_frequency_per_cm": 301, "ions'_part_of_the_permittivity_33": {"linear": 20.5, "between fields of ±1 MV/cm": 20.6}, "with_the_ions_clamped": {"e33_C_per_m2": 0.55, "C33_GPa": 420}, "ions'_part_of_e33_C_per_m2": {"linear": -1.75, "between strains of ±0.5%": -1.76}}}, "tetragonal (P4₂/nmc)": {"mean_static_permittivity": {"r²SCAN+rVV10": 32.0, "r²SCAN": 31.7, "PBEsol": 40.0, "LDA": 33.7, "HSE06": 34.1}, "static_permittivity's_principal_values": {"r²SCAN+rVV10": [25.6, 30.4, 40.0], "r²SCAN": [26.4, 31.2, 37.5], "PBEsol": [27.1, 34.4, 58.6], "LDA": [25.4, 30.7, 45.0], "HSE06": [25.2, 31.5, 45.5]}, "mean_optical_permittivity": {"r²SCAN+rVV10": 4.79, "r²SCAN": 4.77, "PBEsol": 5.21, "LDA": 5.22, "HSE06": 4.46}, "Hill_bulk_and_shear_moduli_GPa": {"r²SCAN+rVV10": [203, 82]}, "gap_eV": {"r²SCAN+rVV10": 4.45, "r²SCAN": 4.43, "PBEsol": 3.97, "LDA": 3.98, "HSE06": 5.67}, "lattice_constants_A": {"r²SCAN+rVV10": [5.149, 5.105, 5.101], "r²SCAN": [5.165, 5.117, 5.114], "PBEsol": [5.139, 5.098, 5.094], "LDA": [5.09, 5.056, 5.051], "HSE06": [5.159, 5.109, 5.102]}, "share_of_Hf_and_Zr_with_eight_bonds_of_those_that_vacancies_allow": {"r²SCAN+rVV10": 0.44, "r²SCAN": 0.4, "PBEsol": 0.49, "LDA": 0.53, "HSE06": 0.4}, "what_explains_them_in_r²SCAN+rVV10": {"volume_per_cation_site_A3": 33.52, "density_g_per_cm3": 7.923, "by_element": {"Ca": {"coordination": 6.7, "bond_A": 2.36, "bader_charge_e": 1.6, "mean_born_charge_e": 2.54, "shift_against_O_pm_per_MV_per_cm": 1.29}, "Hf": {"coordination": 6.6, "bond_A": 2.126, "bader_charge_e": 2.73, "mean_born_charge_e": 5.21, "shift_against_O_pm_per_MV_per_cm": 1.16}, "Zr": {"coordination": 6.8, "bond_A": 2.158, "bader_charge_e": 2.69, "mean_born_charge_e": 5.32, "shift_against_O_pm_per_MV_per_cm": 1.54}, "O": {"coordination": 3.5, "bond_A": 2.149, "bader_charge_e": -1.36, "mean_born_charge_e": -2.63}}, "largest_shear_stress_that_the_held_shape_leaves_GPa": 0.4, "anions'_mean_tetragonal_shift_along_a_b_c_A": [0.21, 0.03, 0.08], "vacancies'_and_guest_anions'_sites": [{"what": "anion vacancy", "bonded_sites": ["Ca", "Hf", "Zr", "Zr"], "nearest_dopant_A": 2.1, "nearest_vacancy_A": 3.3}, {"what": "anion vacancy", "bonded_sites": ["Ca", "Hf", "Hf", "Zr"], "nearest_dopant_A": 2.1, "nearest_vacancy_A": 3.3}], "effective_polar_frequency_per_cm": 246, "ions'_part_of_the_permittivity_33": {"linear": 32.1, "between fields of ±1 MV/cm": 34.0}}}, "monoclinic (P2₁/c)": {"mean_static_permittivity": {"r²SCAN+rVV10": 18.0, "r²SCAN": 18.5, "PBEsol": 19.0, "LDA": 17.9, "HSE06": 17.8}, "static_permittivity's_principal_values": {"r²SCAN+rVV10": [15.1, 19.0, 20.0], "r²SCAN": [15.6, 19.4, 20.4], "PBEsol": [15.9, 20.0, 21.0], "LDA": [14.9, 18.8, 19.9], "HSE06": [15.3, 18.6, 19.5]}, "mean_optical_permittivity": {"r²SCAN+rVV10": 4.6, "r²SCAN": 4.57, "PBEsol": 4.98, "LDA": 4.99, "HSE06": 4.27}, "Hill_bulk_and_shear_moduli_GPa": {"r²SCAN+rVV10": [181, 91]}, "gap_eV": {"r²SCAN+rVV10": 4.17, "r²SCAN": 4.24, "PBEsol": 3.73, "LDA": 3.69, "HSE06": 5.38}, "lattice_constants_A": {"r²SCAN+rVV10": [5.298, 5.128, 5.217], "r²SCAN": [5.322, 5.148, 5.221], "PBEsol": [5.297, 5.128, 5.208], "LDA": [5.244, 5.083, 5.173], "HSE06": [5.321, 5.152, 5.207]}, "what_explains_them_in_r²SCAN+rVV10": {"angles_deg": [90.0, 90.0, 99.2], "volume_per_cation_site_A3": 34.97, "density_g_per_cm3": 7.593, "by_element": {"Ca": {"coordination": 5.8, "bond_A": 2.277, "bader_charge_e": 1.58, "mean_born_charge_e": 2.55, "shift_against_O_pm_per_MV_per_cm": 0.51}, "Hf": {"coordination": 6.6, "bond_A": 2.123, "bader_charge_e": 2.72, "mean_born_charge_e": 5.12, "shift_against_O_pm_per_MV_per_cm": 0.53}, "Zr": {"coordination": 6.5, "bond_A": 2.134, "bader_charge_e": 2.67, "mean_born_charge_e": 5.19, "shift_against_O_pm_per_MV_per_cm": 0.56}, "O": {"coordination": 3.4, "bond_A": 2.134, "bader_charge_e": -1.36, "mean_born_charge_e": -2.58}}, "largest_shear_stress_that_the_held_shape_leaves_GPa": 0.3, "vacancies'_and_guest_anions'_sites": [{"what": "anion vacancy", "bonded_sites": ["Ca", "Hf", "Zr"], "nearest_dopant_A": 2.1, "nearest_vacancy_A": 7.5}, {"what": "anion vacancy", "bonded_sites": ["Ca", "Hf", "Zr"], "nearest_dopant_A": 2.1, "nearest_vacancy_A": 7.5}], "effective_polar_frequency_per_cm": 343, "ions'_part_of_the_permittivity_33": {"linear": 14.3, "between fields of ±1 MV/cm": 14.3}}}}, "changes": {"from": "Hf0.5Zr0.5O2, stress-free", "the polar phase's mean static permittivity": {"r²SCAN+rVV10": -0.1, "r²SCAN": -0.2, "PBEsol": -0.1, "LDA": 0.2, "HSE06": -0.1, "methods_agree_on_the_sign": "too close to tell"}, "the polar phase's e33, in C/m²": {"r²SCAN+rVV10": 0.32, "r²SCAN": 0.35, "PBEsol": 0.34, "LDA": 0.31, "HSE06": 0.4, "methods_agree_on_the_sign": "yes"}, "the polar phase's d33 with its plane clamped, in pm/V": {"r²SCAN+rVV10": 0.66, "r²SCAN": 0.76, "PBEsol": 0.75, "LDA": 0.73, "HSE06": 0.84, "methods_agree_on_the_sign": "yes"}, "the tetragonal phase's mean static permittivity": {"r²SCAN+rVV10": -28.2, "r²SCAN": -45.6, "PBEsol": -23.4, "LDA": -12.5, "HSE06": -28.8, "methods_agree_on_the_sign": "yes"}, "the monoclinic phase's mean static permittivity": {"r²SCAN+rVV10": -0.5, "r²SCAN": -0.3, "PBEsol": -0.4, "LDA": -0.6, "HSE06": -0.3, "methods_agree_on_the_sign": "yes"}}, "r²SCAN+rVV10_structure_of_the_polar_phase": {"cell_A": [[10.513, 0.0, 0.0], [0.0, 10.09, 0.0], [0.0, 0.0, 10.207]], "fractional_positions": {"Ca": "0.9883 0.9937 0.9906; 0.7623 0.4898 0.7459", "Hf": "0.9825 0.9890 0.5042; 0.0185 0.7580 0.2502; 0.9803 0.4928 0.5024; 0.0123 0.2589 0.7475; 0.7345 0.7592 0.4973; 0.7319 0.2574 0.5029; 0.4990 0.7636 0.7386; 0.5150 0.7588 0.2496; 0.4917 0.4922 0.0023; 0.4862 0.4874 0.5024; 0.5188 0.2582 0.7506; 0.2642 0.9885 0.2511; 0.2336 0.7569 0.0006; 0.2310 0.7580 0.4988; 0.2525 0.2633 0.9901", "Zr": "0.0148 0.7541 0.7514; 0.9853 0.4860 0.9959; 0.0089 0.2661 0.2666; 0.7658 0.9868 0.7465; 0.7698 0.9946 0.2540; 0.7430 0.7667 0.0179; 0.7661 0.4937 0.2509; 0.7357 0.2566 0.0019; 0.4847 0.9892 0.9967; 0.4827 0.9928 0.4984; 0.5165 0.2579 0.2512; 0.2558 0.9906 0.7543; 0.2665 0.4914 0.7458; 0.2672 0.4919 0.2471; 0.2345 0.2556 0.4983", "O": "0.8563 0.8444 0.8706; 0.8816 0.8490 0.6232; 0.8690 0.8555 0.3774; 0.8796 0.8472 0.1337; 0.9385 0.5899 0.8266; 0.8217 0.5937 0.5526; 0.9368 0.5874 0.3153; 0.8135 0.5852 0.0613; 0.8792 0.3352 0.8826; 0.8844 0.3487 0.6204; 0.8642 0.3558 0.3783; 0.8879 0.3584 0.1310; 0.9287 0.0845 0.7896; 0.8103 0.0818 0.5587; 0.9372 0.0901 0.3234; 0.8229 0.1011 0.0852; 0.6121 0.8611 0.8746; 0.6275 0.8889 0.6252; 0.6138 0.8921 0.3753; 0.6332 0.9005 0.1268; 0.5764 0.6508 0.5836; 0.6838 0.6638 0.3169; 0.5720 0.6584 0.0734; 0.6133 0.3848 0.8808; 0.6246 0.3834 0.6206; 0.6173 0.3958 0.3753; 0.6363 0.3922 0.1271; 0.6740 0.1444 0.8304; 0.5674 0.1519 0.5770; 0.6805 0.1598 0.3251; 0.5619 0.1559 0.0742; 0.3625 0.8564 0.8722; 0.3758 0.8577 0.6215; 0.3651 0.8525 0.3727; 0.3866 0.8558 0.1218; 0.4550 0.5919 0.8236; 0.3258 0.5958 0.5738; 0.4344 0.5897 0.3206; 0.3195 0.5867 0.0687; 0.3716 0.3603 0.8702; 0.3833 0.3530 0.6230; 0.3658 0.3574 0.3729; 0.3890 0.3564 0.1217; 0.4224 0.0951 0.8260; 0.3141 0.0910 0.5748; 0.4291 0.0912 0.3233; 0.3048 0.0896 0.0727; 0.1207 0.8793 0.8707; 0.1306 0.8937 0.6228; 0.1158 0.8930 0.3770; 0.1397 0.8849 0.1304; 0.1915 0.6541 0.8226; 0.0732 0.6544 0.5732; 0.1856 0.6571 0.3237; 0.0739 0.6472 0.0782; 0.1250 0.3929 0.8738; 0.1346 0.3919 0.6250; 0.1157 0.3978 0.3754; 0.1338 0.3551 0.1213; 0.1656 0.1486 0.8451; 0.0680 0.1587 0.5676; 0.1790 0.1572 0.3160"}}, "notes_on_the_results": {"doubts": ["In every method the tetragonal cell has distorted with the cell's own period, and only 40 to 53% of the Hf and Zr that could have eight bonds keep them. That can halve its permittivity."]}, "run_times": ["one phase's search with PET-MAD, and its r²SCAN+rVV10 relaxations in our DFT code, 3 runs (94 atoms): 1,163 to 1,721 s each on 4 vCPUs (AMD EPYC).", "one phase's search with PET-MAD, and its r²SCAN+rVV10 relaxations in our DFT code, 3 runs (94 atoms): 2,036 to 2,954 s each on 8 vCPUs (AMD EPYC).", "r²SCAN+rVV10 relaxations and responses to fields and strains, for 3 phases, in our DFT code (94 atoms): 2,710 s on 16 vCPUs (AMD EPYC).", "the phases relaxed again in r²SCAN, in our DFT code, with steps from PET-MAD (94 atoms): 181 s on 8 vCPUs (Intel Xeon).", "r²SCAN relaxations and responses to fields and strains, for 3 phases, in our DFT code (94 atoms): 1,444 s on 16 vCPUs (AMD EPYC).", "the phases relaxed again in PBEsol, in our DFT code, with steps from PET-MAD (94 atoms): 85 s on 8 vCPUs (AMD EPYC).", "PBEsol relaxations and responses to fields and strains, for 3 phases, in our DFT code (94 atoms): 1,034 s on 16 vCPUs (AMD EPYC).", "the phases relaxed again in LDA, in our DFT code, with steps from PET-MAD (94 atoms): 106 s on 8 vCPUs (AMD EPYC).", "LDA relaxations and responses to fields and strains, for 3 phases, in our DFT code (94 atoms): 963 s on 16 vCPUs (AMD EPYC).", "HSE06 relaxations and responses to fields and strains, for 3 phases, in our DFT code (94 atoms): 422 s on one H200."]}